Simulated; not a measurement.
{"formula": "Y3Ir2Ag", "space_group": "P4/mmm", "property": "optical response and colour of a metal", "method": {"name": "r²SCAN", "program": "dft", "known_error": "In our tests on 21 metals, its reflectance near 633 nm missed the measured one by 4 percentage points in the median, but by 19 to 28 in copper, TiN and AuAl₂, and in an earlier test by 38 in VN."}, "notes": ["The spectrum is that of independent particles, without local fields or spin–orbit coupling. The free electrons' damping isn't calculated, but taken as 0.1 eV. The transitions between bands are smeared by 0.1 eV, and their lifetimes, which would smooth peaks and dips, are left out.", "A reflectance is a flat surface's at normal incidence, and the colour is that of its mirror reflection in daylight. They and ε are means over polarisations. The film is free-standing and has that mean ε, and the sunlight is AM1.5G. The sphere is far smaller than the wavelength, and a value for a range is a mean over photon energy.", "These are the figures of the magnetic order that is given, and can change much with that order. The plasma energy and colour can be far off if the moments are false.", "The lowest plasmon is taken as the first energy at which ε₁ rises through zero with an ε₂ under 2, or under 5 if that zero is sharp. The strongest peak of energy loss can lie far higher. Over 8 eV ε₁ often grazes zero, so the plasmon can be many eV wide, and another zero could have counted. Its energy hasn't been tested against measurement."], "caution": "The crystal's structure or ground state is in some doubt; see the notes after the results.", "values": {"unscreened_plasma_energy_of_free_electrons_eV": 4.61, "least_unscreened_plasma_energy_over_polarisations_eV": 4.39, "polarisation_of_plasmon_and_onset": "none, as they are those of the mean ε", "lowest_plasmon_eV": 11.35, "interband_onset_eV": null, "reflectance_percent": {"450 nm": 34, "550 nm": 47, "633 nm": 59, "650 nm": 60}, "permittivity_at_633_nm": {"ε1": -6.7, "ε2": 11}, "interband_ε2": {"0.5 eV": 66, "0.75 eV": 37, "1 eV": 29, "1.25 eV": 22, "1.5 eV": 17, "2 eV": 9.9, "3 eV": 8.0, "5 eV": 11}, "plasmonic_quality_−ε1/ε2_at_633_nm": 0.63, "colour_CIELAB": {"L*": 75, "a*": 6, "b*": 16, "C*": 17}, "sunlight_absorbed_by_an_opaque_piece_percent": 39, "daylight_through_a_10_nm_film_percent": 45, "width_of_hyperbolic_range_eV": 0.0, "absorption_of_a_small_sphere_in_water_um2_per_um3": {"400 to 700 nm": 25, "700 to 1350 nm": 5.5}, "mean_interband_ε2_from_800_to_2500_nm": 30}, "structure": {"cell": {"a": 3.424, "c": 10.873}, "sites": [["Y", "1a", 0, 0, 0], ["Y", "2g", 0, 0, 0.3138], ["Ir", "2h", 0.5, 0.5, 0.1615], ["Ag", "1d", 0.5, 0.5, 0.5]], "relaxed_in": "r²SCAN", "starting_structure": "a calculated one from the Alexandria database"}, "ground_state": {"method": "r²SCAN", "program": "dft", "energy_above_hull_meV_per_atom": 12, "magnetic_order": "antiferromagnetic", "kind_of_order_is_decided_in_this_method": false}, "notes_on_the_results": {"notes": ["The free electrons' plasma energy is 4.61 eV (4.7 across c and 4.4 along c). The mean ε₁ first rises through zero at 2.49 eV, but with an ε₂ of 7.0 that is too damped to count as a plasmon. The lowest zero that is sharp, or has little loss, is the plasmon at 11.35 eV.", "Up to 8 eV, the mean ε₂ of the transitions between bands has a local peak of 13 at 4.6 eV. It is already over 1 at 0.3 eV, the lowest energy that is looked at, so no onset is given. A clear window, in which it stays under 1 just above the plasmon, is looked for only where the plasmon lies under 5 eV.", "At 633 nm, depending on the polarisation, it reflects 56% across c and 65% along c, a contrast of 10 points by the unrounded values.", "Between 0.5 and 5 eV, a small sphere of it in water absorbs with its most prominent peak at 2.40 eV, where its cross-section for each volume is 31 μm² per μm³ and ε is −3.9 + 7.8i for the polarisation that absorbs most. By 5 eV that cross-section has risen further, to 48. The sphere's plasmon needs ε₁ near −3.5 and a small ε₂.", "From 0.96 eV to 1.34 eV, ε₁ is negative for one polarisation and positive for another, and that is the widest of several such stretches. But to count as hyperbolic it has to be larger in size than ε₂ in both, and no such range is 0.05 eV wide. Within that stretch it comes nearest at 1.20 eV, where ε is −28 + 21i across c and 3.2 + 31i along c.", "The remaining notes are on the crystal's structure and ground state.", "The magnetic order is undecided, since the lowest states are too close to rank with confidence. DFT often gives a metal weak moments that the real one lacks, so this one's may not be real."]}, "run_times": {"this_property": ["r²SCAN single point with independent-particle optics (6 atoms, 726 k-points, 363-point k-mesh for the optics, 107 bands, k·p interpolation between the k-points, spin-polarised): 2.5 min on 4 vCPUs (AMD EPYC)."]}}